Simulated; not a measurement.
{"formula": "Fr2AgGa3F12", "space_group": "R-3m", "property": "refractive index and optical absorption", "method": {"name": "r²SCAN by independent particles, moved to HSE06's gap, without excitons, local fields, phonons or spin–orbit coupling", "program": "dft", "known_error": "In our tests on 54 crystals with direct gaps over 1.2 eV, it missed the refractive index measured below the gap by 3% on average, while Abbe numbers were about a quarter too high, and absorption near the edge was often only half the measured."}, "notes": ["The onsets rest on HSE06's gap, which is too narrow in such halides, and leave out excitons, which lower a real edge and so take back part of that error. In our tests on five, that gap lay from 1.5 eV under the measured edge of absorption to 0.3 above it.", "The remaining notes are on the crystal's structure and ground state.", "Nearly all the compounds of Fr from which the hull is built are copies of like elements' compounds, so a missing competing phase is likelier than usual.", "r²SCAN puts Cu's and Ag's filled d levels too high, so such a compound's gap is typically 1 to 2 eV too narrow, and can close."], "caution": "Some of these results are doubtful; see the notes after them.", "values": {"refractive_index_at_long_wavelengths": 1.51, "electronic_permittivity": 2.28, "refractive_index_at_589_nm": 1.52, "refractive_index_at_589_nm_by_polarisation": {"across c": 1.52, "along c": 1.53}, "birefringence_at_long_wavelengths": 0.009, "birefringence_at_589_nm": 0.009, "abbe_number": 83, "onset_of_direct_absorption_at_1_per_μm_eV": 6.12, "onset_above_band_gap_eV": 1.44, "onset_of_direct_absorption_at_10_per_μm_eV": 8.27, "direct_absorption_at_589_nm_per_μm": 0, "efficiency_of_an_ideal_solar_cell_0.5_μm_thick_by_direct_absorption_percent": 0.0}, "structure": {"cell": {"a": 7.369, "c": 18.659}, "sites": [["Fr", "6c", 0, 0, 0.3829], ["Ag", "3a", 0, 0, 0], ["Ga", "9d", 0.5, 0, 0.5], ["F", "18h", 0.1269, 0.8731, 0.1671], ["F", "18h", 0.1678, 0.8322, 0.735]], "relaxed_in": "r²SCAN", "starting_structure": "a guess, made by putting other elements into another crystal's structure, with its cell estimated from like compounds, by learned potentials and a fit to DFT's volumes"}, "ground_state": {"method": "r²SCAN", "program": "dft", "energy_above_hull_meV_per_atom": 0, "magnetic_order": "none"}, "notes_on_the_results": {"notes": ["Every transition is moved up by 1.48 eV, which makes the least direct gap 4.69 eV, as in HSE06. That is also its band gap.", "The transition across r²SCAN's least direct gap, at Γ, is forbidden or nearly so: its Kane energy 2|p|²/m is under 0.01 eV. The first transition at that point whose mean Kane energy is 1 eV or more lies 3.02 eV higher.", "Direct absorption that is under 1 per μm, but can still matter in a thick piece, begins at the least direct gap of 4.69 eV.", "Some polarisation reaches 1 per μm at 6.10 eV, but from 6.29 to 6.75 eV none does, and only at 6.80 eV do they all. By axis, it is first reached at 6.10 eV across c and 6.80 eV along c. In between, the strongest absorption falls back to 0.32 per μm, at 6.53 eV.", "Up to 12 eV, the mean ε₂, smoothed by 0.1 eV, has a peak of 0.94 at 9.2 eV.", "Spin–orbit coupling, which is left out, narrows the least direct gap by 0.10 eV, and may move the onsets by as much.", "A weaker band lies below the main absorption, and the onset at 1 per μm may be either's."]}, "run_times": {"this_property": ["HSE06 single point with band energies (18 atoms, 16 k-points, bands at 2 k-points): 41 s on 16 vCPUs (Intel Xeon).", "r²SCAN single point with independent-particle optics, 2 runs (18 atoms, 4×4×4 k-mesh): 46 s (1 k-point for the optics, 31 empty bands) and 23 min (60 empty bands, k·p interpolation between the k-points) on 4 vCPUs (Intel Xeon).", "Together these used 1.8 vCPU-hours."]}}